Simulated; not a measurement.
{"formula": "La3CuSnSe7", "space_group": "P6_3", "property": "orbital make-up of the electronic states", "method": {"name": "r²SCAN+rVV10, with Löwdin's projections of the states", "program": "our DFT code", "known_error": "In our tests on 61 crystals, our DFT code and VASP agreed within 0.05 eV on a centre and 1 point on a share nine times in ten, but another choice of orbitals often changes a share by 10 to 60% of itself, and typically moves a centre by 0.1 eV, or by 0.3 for an early metal's d and 0.7 for a metal's p."}, "notes": ["Our DFT code projects the states on free atoms' orbitals, made orthogonal by Löwdin's method, and our own script averages over energy, so counts and shares are approximate.", "A shell's centre is the mean energy of the middle 80% of its filled states, over all its element's atoms, and its marks are the means around their 10% and 90% points. Its count includes its share of the bonds, so a formally empty shell has one too.", "Energies are from the valence-band top, and states are counted down to −12 eV, or −17 for La 5d, Sn 5s, Sn 5p and Se 4p. A shell may have gaps between its marks, so its centre is a mean and needn't be a level. Weight in a distant band can pull a mark far out, and the centre too.", "The shares of the highest filled and the lowest empty state are means over any states that are degenerate with them. Those within 0.3 eV can differ, since a flatter band nearby can outweigh that state.", "The rest of the states lies in shells that aren't named, such as most elements' outer s, or in no orbital, as between the atoms. Most metals' empty p shells aren't projected on, so their neighbours' counts and shares take in part of that weight.", "The d shell of La is wide enough to take in part of the neighbours' states, so its weight in the filled states can be too high.", "The f shell of La is empty in the free atom, so its count is mixed in from other states, and its weight in the filled states depends much on the projection.", "r²SCAN puts the empty f levels of La too low, so their share of the lowest empty states can be too high.", "These states are calculated without spin–orbit coupling, which would split Se 4p and Sn 5p.", "The remaining notes are on the crystal's structure and ground state.", "r²SCAN+rVV10 puts Cu's and Ag's filled d levels too high, so such a compound's gap is typically 0.6 to 1.1 eV too narrow, and can close."], "structure": {"cell": {"a": 10.719, "c": 6.313}, "sites": [["La", "6c", 0.1372, 0.3561, 0], ["Cu", "2a", 0, 0, 0.4624], ["Sn", "2b", "1/3", "2/3", 0.5805], ["Se", "2b", "1/3", "2/3", 0.1865], ["Se", "6c", 0.0858, 0.5702, 0.7452], ["Se", "6c", 0.099, 0.2532, 0.475]], "relaxed_in": "r²SCAN+rVV10", "starting_structure": "a calculated one from the Materials Project"}, "values": {"filled_shells": {"La 5d": {"electrons_per_atom": 1.8, "centre_eV": null, "lower_mark_eV": null, "upper_mark_eV": -0.9}, "La 4f": {"electrons_per_atom": 0.2, "centre_eV": -1.39, "lower_mark_eV": -3.1, "upper_mark_eV": -0.3}, "Cu 3d": {"electrons_per_atom": 9.7, "centre_eV": -1.55, "lower_mark_eV": -3.0, "upper_mark_eV": -0.5}, "Sn 5s": {"electrons_per_atom": 1.2, "centre_eV": -8.21, "lower_mark_eV": -13.3, "upper_mark_eV": -5.5}, "Sn 5p": {"electrons_per_atom": 2.1, "centre_eV": null, "lower_mark_eV": null, "upper_mark_eV": -2.0}, "Se 4p": {"electrons_per_atom": 4.6, "centre_eV": -2.3, "lower_mark_eV": -4.3, "upper_mark_eV": -0.7}}, "shares_within_0.3_eV_of_the_valence_band_top_percent": {"Se 4p": 62, "Cu 3d": 25, "La 5d": 6, "La 4f": 4, "the rest": 2}, "shares_within_0.3_eV_of_the_conduction_band_bottom_percent": {"Se 4p": 37, "Sn 5s": 27, "La 5d": 15, "La 4f": 11, "Sn 5p": 1, "Cu 3d": 1, "the rest": 8}, "shares_of_the_highest_filled_state_percent": {"Se 4p": 68, "Cu 3d": 20, "La 4f": 5, "La 5d": 4, "the rest": 2}, "shares_of_the_lowest_empty_state_percent": {"Se 4p": 36, "Sn 5s": 30, "La 5d": 13, "La 4f": 10, "Sn 5p": 1, "the rest": 10}}, "ground_state": {"method": "r²SCAN+rVV10", "program": "our DFT code", "energy_above_hull_meV_per_atom": 0, "magnetic_order": "none"}, "notes_on_the_results": {"notes": ["Part of La 5d lies far down, among the s bands, which pull its lower mark down to −11.2 eV, and can pull its centre too, which comes out at −3.20 eV, so neither is given as a value.", "Part of Sn 5p lies far down, among the s bands, which pull its lower mark down to −12.6 eV, and can pull its centre too, which comes out at −5.43 eV, so neither is given as a value."]}, "run_times": {"this_property": ["Our DFT code, r²SCAN+rVV10 single point with density of states (24 atoms, 36 k-points, 324-point k-mesh for the density of states): 88 s on 16 vCPUs (AMD EPYC)."]}}